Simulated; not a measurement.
{"material": "amorphous Al₅₂Hf₄₈ oxynitride with 44% N", "family": "amorphous high-κ oxides", "design": {"base": "Al", "second": "Hf", "second_percent": 48, "third": null, "third_percent": 0, "fourth": null, "fourth_percent": 0, "nitrogen": 44}, "nominal_atomic_percent": {"Al": 21.43, "Hf": 19.78, "N": 25.86, "O": 32.92}, "method": "One cell of this glass, which learned potentials quenched from the melt and DFT then relaxed. One cell's values scatter about the glass's. Springs kept the hot anions from pairing. So fast a quench leaves more disorder than a real glass has, and the composition may really crystallise or unmix. VASP then calculated the cells in r²SCAN+rVV10 at one k-point, without spin. A cell counts as relaxed if no force is over 0.15 eV/Å. A learned potential proposes how the ions follow a strain or a field, and directions in which it slides are pinned. That can leave one cell's modulus a fifth too high. The moduli are Voigt's averages, an upper bound. Neighbours are counted within 1.32 times the cation's usual distance to its three nearest anions, and their means are over the cations. The mean bond length averages each kind of bond's median. The formation energy is from the elements' crystals and molecules, whose runs had their own cutoff and k-meshes, with no correction. The electrons' responses are plain r²SCAN's. The spectrum is of independent electrons on a finer mesh, with the empty bands raised by HSE06's shift. Tauc's line is fitted where α is 30,000 to 200,000 per cm, and no gap is given where it ends well below the cells' lowest transitions. The index is at 633 nm, from ε∞ in a finite field, with that spectrum's dispersion.", "check_against_measurements": {"summary": "Against measurements on dense films and bulk glasses of oxides and oxynitrides, this method's mean error, and its root-mean-square error in a change, were: density 1% low and 5% (45 cases); Young's modulus 18% low and 21% (29 cases); index 1% high and 3% (34 cases); dielectric constant κ 3% low and 37% (76 cases); Tauc gap 13% low and 23% (31 cases, and 1 with no value). Over amorphous materials of all sorts, they were 1% high and 2% for 50 bond lengths, and 1% high and 13% for 53 coordination numbers. No formation energy or thermal conductivity was compared.", "properties": {"density": {"bar": "met", "least_change_taken_as_resolved": "12%"}, "Young's modulus": {"bar": "missed, with an error in a change of 21% (23% among films), against a bar of 11% and 64% for predicting no change", "least_change_taken_as_resolved": "26%"}, "refractive index": {"bar": "missed, with an error in a change of 4.1% among films, against a bar of 3.5% and 19% for predicting no change", "least_change_taken_as_resolved": "7%"}, "dielectric constant κ": {"bar": "missed, with an error in a change of 37% (45% among films), against a bar of 15% and 90% for predicting no change", "least_change_taken_as_resolved": "57%"}, "Tauc gap": {"bar": "missed, with an error in a change of 23%, against a bar of 9% and 39% for predicting no change", "least_change_taken_as_resolved": "26%"}, "mean bond length": {"bar": "missed, with an error in a change of 2.7% among films, against a bar of 2% and 22% for predicting no change", "least_change_taken_as_resolved": "4%"}, "mean coordination number": {"bar": "missed, with an error in a change of 13% (15% among films), against a bar of 10% and 69% for predicting no change", "least_change_taken_as_resolved": "17%"}}}, "atoms_in_the_cell": {"Al": 21, "Hf": 21, "N": 27, "O": 33}, "density_g_per_cm3": 7.106, "youngs_modulus_gpa": 176.108, "mean_coordination": 5.095, "mean_bond_length_angstrom": 2.019, "formation_energy_ev_per_atom": -2.556, "static_dielectric_constant": 19.859, "refractive_index": 2.199, "tauc_gap_ev": 3.56, "bulk_modulus_gpa": 151.034, "shear_modulus_gpa": 67.44, "electronic_dielectric_constant": 4.615, "hse06_gap_between_levels_at_gamma_ev": 3.611, "failures": [], "structure_from_the_learned_potential": {"cubic_cell_side_angstrom": 10.7, "positions_angstrom": {"Al": [[0.686, 5.289, 8.891], [7.618, 3.19, 3.75], [9.526, 1.906, 5.952], [1.53, 3.225, 0.42], [8.421, 0.095, 0.447], [1.537, 2.151, 8.424], [4.624, 6.781, 3.085], [2.447, 7.736, 2.348], [0.104, 2.758, 3.686], [5.859, 4.526, 1.768], [10.68, 6.906, 6.534], [0.856, 0.545, 1.875], [9.145, 2.221, 8.919], [3.545, 10.301, 3.221], [6.897, 2.559, 10.164], [7.246, 3.941, 6.875], [0.538, 9.274, 3.896], [10.692, 10.317, 7.637], [6.514, 5.522, 9.037], [2.615, 7.107, 5.276], [5.667, 1.562, 2.128]], "Hf": [[3.49, 9.701, 7.105], [1.349, 8.547, 10.274], [6.13, 7.453, 7.025], [9.435, 8.251, 1.734], [1.808, 3.953, 5.979], [4.988, 3.918, 4.838], [2.224, 1.123, 5.303], [8.42, 0.29, 3.307], [6.473, 10.273, 8.981], [3.415, 6.135, 7.743], [5.625, 0.857, 5.579], [7.758, 6.299, 3.941], [3.624, 5.922, 10.661], [9.106, 7.829, 9.048], [2.538, 4.075, 2.899], [3.556, 0.345, 10.606], [8.481, 9.173, 5.856], [4.325, 2.773, 8.403], [0.273, 6.329, 3.708], [9.294, 5.337, 0.498], [6.389, 7.705, 0.405]], "N": [[9.417, 6.142, 2.444], [2.815, 6.301, 3.552], [9.774, 10.601, 1.655], [1.626, 6.032, 6.476], [2.904, 1.963, 7.186], [0.526, 2.277, 5.529], [6.11, 2.152, 3.857], [3.14, 2.93, 4.625], [1.644, 10.664, 3.503], [5.329, 10.507, 7.364], [3.936, 7.75, 6.459], [9.072, 2.123, 4.033], [10.267, 7.241, 0.03], [7.002, 5.697, 7.299], [7.468, 8.721, 7.952], [3.955, 10.598, 5.031], [9.389, 9.251, 4.004], [4.157, 0.623, 1.824], [0.797, 4.423, 4.043], [5.075, 6.745, 9.102], [0.968, 2.429, 2.04], [7.905, 1.015, 9.634], [5.206, 6.226, 1.357], [2.479, 2.052, 9.989], [2.617, 4.57, 0.969], [0.711, 8.103, 2.431], [7.719, 6.315, 10.222]], "O": [[2.823, 9.522, 9.077], [1.969, 6.559, 9.218], [1.514, 10.313, 6.694], [7.44, 4.31, 5.094], [4.588, 4.08, 2.859], [7.349, 7.741, 2.297], [5.219, 1.383, 9.636], [5.436, 9.42, 10.453], [3.944, 8.535, 2.97], [10.075, 6.209, 8.12], [3.627, 4.511, 9.067], [7.126, 7.788, 5.267], [1.013, 3.82, 7.951], [3.908, 4.689, 6.437], [1.094, 8.014, 5.033], [8.137, 9.043, 0.044], [10.05, 8.501, 7.021], [5.771, 2.782, 6.577], [0.268, 4.408, 10.389], [8.636, 2.836, 7.248], [10.66, 1.342, 8.512], [5.657, 5.97, 4.233], [7.448, 4.529, 2.544], [7.163, 0.553, 1.716], [1.738, 10.256, 0.637], [7.222, 10.537, 4.969], [9.369, 0.244, 6.554], [10.538, 9.413, 9.19], [6.277, 3.736, 8.96], [2.853, 7.657, 0.666], [6.041, 2.951, 0.96], [8.584, 3.422, 10.199], [9.55, 6.458, 5.176]]}}, "structure_relaxed_by_dft": {"cubic_cell_side_angstrom": 10.686, "positions_angstrom": {"Al": [[0.673, 5.271, 8.893], [7.615, 3.181, 3.734], [9.514, 1.899, 5.937], [1.557, 3.185, 0.401], [8.408, 0.098, 0.428], [1.538, 2.15, 8.4], [4.618, 6.768, 3.089], [2.442, 7.734, 2.361], [0.096, 2.763, 3.667], [5.856, 4.526, 1.763], [10.674, 6.903, 6.527], [0.846, 0.526, 1.872], [9.138, 2.238, 8.908], [3.538, 10.273, 3.237], [6.866, 2.533, 10.141], [7.223, 3.92, 6.877], [0.535, 9.243, 3.881], [10.675, 10.31, 7.657], [6.492, 5.515, 9.008], [2.618, 7.081, 5.271], [5.655, 1.564, 2.11]], "Hf": [[3.469, 9.685, 7.1], [1.332, 8.52, 10.296], [6.114, 7.447, 6.958], [9.378, 8.252, 1.731], [1.829, 3.948, 5.995], [5.004, 3.942, 4.859], [2.206, 1.132, 5.273], [8.355, 0.3, 3.3], [6.475, 10.26, 8.956], [3.404, 6.141, 7.751], [5.606, 0.876, 5.567], [7.755, 6.279, 3.94], [3.614, 5.911, 10.657], [9.092, 7.811, 9.026], [2.56, 4.031, 2.885], [3.595, 0.284, 10.602], [8.498, 9.161, 5.843], [4.294, 2.745, 8.45], [0.279, 6.31, 3.696], [9.268, 5.322, 0.501], [6.339, 7.685, 0.347]], "N": [[9.39, 6.145, 2.457], [2.808, 6.287, 3.543], [9.742, 10.573, 1.647], [1.627, 6.03, 6.491], [2.88, 2.06, 7.139], [0.522, 2.288, 5.494], [6.125, 2.114, 3.837], [3.172, 2.914, 4.605], [1.647, 10.626, 3.496], [5.269, 10.556, 7.393], [3.942, 7.746, 6.459], [9.06, 2.105, 4.017], [10.238, 7.214, 0.039], [6.922, 5.676, 7.253], [7.453, 8.698, 7.925], [3.942, 10.572, 5.044], [9.377, 9.261, 3.987], [4.142, 0.614, 1.84], [0.817, 4.413, 4.012], [5.077, 6.759, 9.151], [0.972, 2.409, 2.028], [7.91, 1.014, 9.596], [5.2, 6.218, 1.364], [2.544, 2.04, 9.929], [2.691, 4.489, 0.947], [0.702, 8.089, 2.409], [7.712, 6.303, 10.185]], "O": [[2.811, 9.459, 9.066], [1.955, 6.536, 9.226], [1.518, 10.348, 6.723], [7.427, 4.294, 5.08], [4.614, 4.102, 2.888], [7.335, 7.728, 2.276], [5.25, 1.383, 9.682], [5.383, 9.441, 10.415], [3.95, 8.518, 2.977], [10.065, 6.199, 8.11], [3.646, 4.522, 9.028], [7.14, 7.786, 5.244], [0.99, 3.815, 7.945], [3.879, 4.742, 6.373], [1.091, 7.993, 5.035], [8.085, 9.035, 0.019], [10.054, 8.499, 7.031], [5.755, 2.782, 6.559], [0.282, 4.388, 10.395], [8.626, 2.834, 7.231], [10.651, 1.347, 8.522], [5.654, 5.991, 4.257], [7.45, 4.515, 2.534], [7.14, 0.557, 1.679], [1.757, 10.251, 0.641], [7.219, 10.53, 5.011], [9.362, 0.247, 6.57], [10.516, 9.401, 9.202], [6.269, 3.718, 8.927], [2.846, 7.636, 0.683], [6.028, 2.956, 0.959], [8.562, 3.426, 10.187], [9.537, 6.46, 5.175]]}}, "run_times": ["melt and quench on the learned potential PET-MAD-S 1.6 (with VASP's single points, to correct its pressure), 6 runs (97 to 102 atoms): 6,991 to 7,451 s each on 4 vCPUs (AMD EPYC).", "r²SCAN+rVV10 relaxation in VASP, 6 runs (97 to 102 atoms): 230 to 717 s each on 16 vCPUs (AMD EPYC, Intel Xeon).", "r²SCAN response to a field in VASP, 4 runs (97 to 102 atoms): 1,043 to 2,959 s each on 16 vCPUs (AMD EPYC).", "r²SCAN+rVV10 force constants in VASP, 4 runs (97 to 102 atoms): 473 to 1,341 s each on 16 vCPUs (AMD EPYC, Intel Xeon).", "r²SCAN+rVV10 elastic constants in VASP, 6 runs (97 to 102 atoms): 866 to 1,404 s each on 16 vCPUs (AMD EPYC).", "HSE06 levels in VASP, 4 runs (97 to 102 atoms): 137 to 273 s each on 16 vCPUs (AMD EPYC).", "r²SCAN optical spectrum in VASP, 4 runs (97 to 102 atoms): 543 to 870 s each on 16 vCPUs (AMD EPYC)."]}